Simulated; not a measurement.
{"formula": "Na2UTeO7", "space_group": "Ama2", "property": "surface energy and band edges", "of": {"face": "(0 1 1)", "terminations": ["half a plane of O, with O at 0.27 Å beneath it as cut", "half a plane of O, with 3 O at 1.52 Å and UTe2 at 1.85 Å beneath it as cut"]}, "method": {"name": "r²SCAN on a slab", "program": "dft"}, "notes": ["The cut leaves half of one plane on each side, and a face that ends in a whole plane can have very different values.", "The cut breaks 14.5 Na–O (2.33 to 2.66 Å), 3.1 Te–O (1.90 Å) and 3.1 U–O (2.35 to 2.55 Å) bonds per nm², for the two new faces together.", "The slab's two sides differ, so its energy and stress are their means, and any pair of numbers is in the order of the terminations.", "The slab is bare and stoichiometric. A learned potential (PET-OMat) chose its cut.", "The values leave out spin–orbit coupling.", "The remaining notes are on the crystal's structure and ground state.", "Where empty 5f levels set the gap, that in r²SCAN can be far narrower than a hybrid functional's, and we haven't tested it against measurement.", "With spin–orbit coupling a gap in r²SCAN is usually too narrow, so it needn't be nearer the real one than the gap without."], "caution": "Some of these results are doubtful; see the notes after them.", "structure": {"cell": {"a": 7.534, "b": 10.406, "c": 7.531}, "sites": [["Na", "4a", 0, 0, 0], ["Na", "4b", 0.25, 0.2305, 0.2621], ["U", "4b", 0.25, 0.2373, 0.75], ["Te", "4a", 0, 0, 0.5188], ["O", "4b", 0.25, 0.0532, 0.5262], ["O", "4b", 0.25, 0.1474, 0.964], ["O", "4b", 0.25, 0.3279, 0.5401], ["O", "8c", 0.0175, 0.371, 0.1955], ["O", "8c", 0.0457, 0.3786, 0.8363]], "relaxed_in": "r²SCAN", "starting_structure": "a calculated one from the Materials Project", "slab": {"atoms": 132, "thickness_A": 18.3, "surface_cell": {"a": 7.53, "b": 12.85, "gamma": 90.0}}}, "values": {"mean_surface_energy_J_per_m2": null, "ionisation_energy_eV": null, "electron_affinity_eV": null}, "ground_state": {"method": "r²SCAN", "program": "dft", "energy_above_hull_meV_per_atom": 0, "magnetic_order": "none"}, "notes_on_the_results": {"notes": ["As cut, the slab has an electric field inside, from a polar cut or from charge that passes between its sides, and it wasn't relaxed. Another termination of this face needn't have one. Such a field tilts a slab's levels, and makes its energy depend on its thickness. So its figures are unreliable, and none is given as a value."], "on_the_method": {"known_error": "None applies, since it gives no value."}}, "run_times": {"this_property": ["The learned potential PET-OMat, first guess at the structure, which DFT may not use (22 atoms): 9 s on 4 vCPUs (AMD EPYC).", "The learned potential PET-OMat, screening and relaxations of candidate slabs, 6 runs: from 2.2 min (at most 128 atoms, 1 face) to 17 min (at most 128 atoms, 13 faces) on 16 vCPUs, summing to 48 min.", "r²SCAN relaxation in a fixed cell, 7 runs (cell with vacuum): from 40 s (44 atoms, 9 k-points, 7 steps) to 8.6 min (132 atoms, 15 k-points, 9 steps) on 16 vCPUs, summing to 19 min.", "r²SCAN single point, 26 runs: from 14 s (44 atoms, 24 k-points) to 12 min (132 atoms, 48 k-points, cell with vacuum) on 16 vCPUs, summing to 85 min.", "r²SCAN single point, 6 runs: from 20 s (22 atoms, 45 k-points) to 1.9 min (44 atoms, 24 k-points) on 4 vCPUs, summing to 5.7 min.", "r²SCAN single point with band energies, 3 runs (cell with vacuum): from 65 s (66 atoms, 9 k-points, bands at 20 k-points) to 10 min (132 atoms, 40 k-points, bands at 17 k-points) on 16 vCPUs (AMD EPYC), summing to 14 min.", "r²SCAN single point with band energies, 2 runs (22 atoms, bands at 1 k-point): 29 s (36 k-points) and 30 s (45 k-points) on 4 vCPUs (Intel Xeon).", "HSE06 single point with band energies (22 atoms, 45 k-points, bands at 4 k-points): 2.6 min on 16 vCPUs (AMD EPYC).", "HSE06 single point, 2 runs (88 atoms, cell with vacuum): 47 min (2 k-points) and 70 min (6 k-points) on 32 vCPUs (AMD EPYC).", "HSE06 single point (44 atoms, 4 k-points, cell with vacuum): 7.4 min on 16 vCPUs (Intel Xeon).", "Together these used 109 vCPU-hours.", "These runs were for 8 cuts of its faces together."]}}